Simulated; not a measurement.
{"material": "amorphous B₀.₇Ge₀.₃O₁.₆₅ on GaN", "family": "amorphous insulators on GaN and silicon carbide", "design": {"channel": "GaN", "host": "B", "guest": "Ge", "share": 0.3, "nitrogen": 0}, "what": "one periodic stack of amorphous B₀.₇Ge₀.₃O₁.₆₅ and GaN(0001), with two interfaces", "formula": "Ga120B34Ge15H18N120O90", "method": "Quenched from the melt with the learned potential PET-MAD, and partly relaxed in r²SCAN with the channel's inner planes held. The barriers use this stack's line-up, HSE06 edges for the channel, and dielectric-dependent PBE0 edges for the vibrating glass. The channel is two mirrored halves, whose backs are capped with hydrogen and face each other across a gap.", "check_against_measurements": {"summary": "Barriers for holes were compared with 18 photoemission values from three groups, mostly of simple oxides on GaN. A change of insulator within one group's values was 0.63 eV off, against 1.03 eV for predicting no change, but among the metal oxides alone it was hardly better than predicting no change. Barriers for electrons failed the same check (1.6 eV off, no better than no change), and oxynitrides, the interface's own dipole and the other properties are unchecked.", "properties": {"barrier for holes": {"bar": "missed, with an error in a change of 0.63 eV, where 0.5 was allowed and predicting no change gives 1.03", "least_change_taken_as_resolved": "0.65 eV"}}, "failed": {"barrier for electrons": "an error in a change of 1.63 eV, against a bar of 0.50 and 1.60 for predicting no change"}}, "known_limit": "Against 12 measured cases on GaN and SiC, ten of this method's conduction edges were within about 0.8 eV, as often high as low. MgO's was about 3 eV too low, and that of an oxide of Al and Ti 1.5 eV too high. So a change in the barrier for electrons between insulators was no better than predicting none.", "caveats": ["By our own rule, a cell is partly crystallised if its cations' strongest Bragg peak is over half a perfect crystal's. Glassy ones have 0.15 to 0.4 of it, and some lie between.", "The hybrid's gaps of these glasses can miss those of real films by about 2 eV either way. Silica's is 9.9 eV against a measured 8.9 (Afanas'ev and Stesmans, 2000), and MgO's barriers on GaN are 2.3 eV for holes and 0.1 for electrons, against a measured 1.2 and 2.8 (Supardan and colleagues, 2019)."], "quench_ps": 13.8, "partly_crystallised": false, "strongest_bragg_peak_of_the_cations": 0.177, "barriers_ev": {"electrons": 2.531, "holes": 3.199}, "r2scan_gap_at_one_k_point_ev": 2.329, "largest_force_left_ev_angstrom": 0.086, "structure_from_learned_potential": {"lattice_angstrom": [[9.567, 5.524, 0.0], [-9.567, 5.524, 0.0], [0.0, 0.0, 49.041]], "sites_fractional": [["Ga", 0.9949, 0.4959, 0.5726], ["Ga", 0.1644, 0.8281, 0.5731], ["Ga", 0.0056, 0.9988, 0.5718], ["Ga", 0.1661, 0.3305, 0.5712], ["Ga", 0.3366, 0.6645, 0.5723], ["Ga", 0.3343, 0.1667, 0.5689], ["Ga", 0.4989, 0.4931, 0.5726], ["Ga", 0.6705, 0.8352, 0.5726], ["Ga", 0.4978, 0.9952, 0.5722], ["Ga", 0.669, 0.3291, 0.5697], ["Ga", 0.8319, 0.6634, 0.5718], ["Ga", 0.8342, 0.1643, 0.5721], ["N", 0.1662, 0.6615, 0.5601], ["N", 0.3302, 0.9959, 0.5593], ["N", 0.1676, 0.1656, 0.5575], ["N", 0.3344, 0.4969, 0.5594], ["N", 0.5024, 0.8317, 0.5587], ["N", 0.5028, 0.3303, 0.5577], ["N", 0.6639, 0.6642, 0.5602], ["N", 0.8387, 0.9995, 0.5593], ["N", 0.6651, 0.1596, 0.5587], ["N", 0.8327, 0.4994, 0.5577], ["N", 0.9995, 0.8282, 0.5589], ["N", 0.0003, 0.333, 0.5591], ["Ga", 0.1664, 0.6657, 0.5199], ["Ga", 0.3328, 0.9987, 0.5193], ["Ga", 0.1662, 0.1664, 0.5185], ["Ga", 0.3336, 0.4997, 0.5195], ["Ga", 0.5006, 0.8331, 0.5193], ["Ga", 0.5007, 0.3336, 0.5185], ["Ga", 0.6662, 0.6664, 0.5198], ["Ga", 0.8342, 0.0, 0.5195], ["Ga", 0.6663, 0.1652, 0.5191], ["Ga", 0.8338, 0.5005, 0.5187], ["Ga", 0.0002, 0.8325, 0.5194], ["Ga", 1.0, 0.3336, 0.5194], ["N", 0.0, 0.5, 0.5061], ["N", 0.1667, 0.8333, 0.5061], ["N", 0.0, 0.0, 0.5061], ["N", 0.1667, 0.3333, 0.5061], ["N", 0.3333, 0.6667, 0.5061], ["N", 0.3333, 0.1667, 0.5061], ["N", 0.5, 0.5, 0.5061], ["N", 0.6667, 0.8333, 0.5061], ["N", 0.5, 0.0, 0.5061], ["N", 0.6667, 0.3333, 0.5061], ["N", 0.8333, 0.6667, 0.5061], ["N", 0.8333, 0.1667, 0.5061], ["Ga", 0.0, 0.5, 0.4662], ["Ga", 0.1667, 0.8333, 0.4662], ["Ga", 0.0, 0.0, 0.4662], ["Ga", 0.1667, 0.3333, 0.4662], ["Ga", 0.3333, 0.6667, 0.4662], ["Ga", 0.3333, 0.1667, 0.4662], ["Ga", 0.5, 0.5, 0.4662], ["Ga", 0.6667, 0.8333, 0.4662], ["Ga", 0.5, 0.0, 0.4662], ["Ga", 0.6667, 0.3333, 0.4662], ["Ga", 0.8333, 0.6667, 0.4662], ["Ga", 0.8333, 0.1667, 0.4662], ["N", 0.1667, 0.6667, 0.4532], ["N", 0.3333, 1.0, 0.4532], ["N", 0.1667, 0.1667, 0.4532], ["N", 0.3333, 0.5, 0.4532], ["N", 0.5, 0.8333, 0.4532], ["N", 0.5, 0.3333, 0.4532], ["N", 0.6667, 0.6667, 0.4532], ["N", 0.8333, 1.0, 0.4532], ["N", 0.6667, 0.1667, 0.4532], ["N", 0.8333, 0.5, 0.4532], ["N", 0.0, 0.8333, 0.4532], ["N", 1.0, 0.3333, 0.4532], ["Ga", 0.1667, 0.6667, 0.4132], ["Ga", 0.3333, 1.0, 0.4132], ["Ga", 0.1667, 0.1667, 0.4132], ["Ga", 0.3333, 0.5, 0.4132], ["Ga", 0.5, 0.8333, 0.4132], ["Ga", 0.5, 0.3333, 0.4132], ["Ga", 0.6667, 0.6667, 0.4132], ["Ga", 0.8333, 1.0, 0.4132], ["Ga", 0.6667, 0.1667, 0.4132], ["Ga", 0.8333, 0.5, 0.4132], ["Ga", 0.0, 0.8333, 0.4132], ["Ga", 1.0, 0.3333, 0.4132], ["N", 0.0, 0.5, 0.4002], ["N", 0.1667, 0.8333, 0.4002], ["N", 0.0, 0.0, 0.4002], ["N", 0.1667, 0.3333, 0.4002], ["N", 0.3333, 0.6667, 0.4002], ["N", 0.3333, 0.1667, 0.4002], ["N", 0.5, 0.5, 0.4002], ["N", 0.6667, 0.8333, 0.4002], ["N", 0.5, 0.0, 0.4002], ["N", 0.6667, 0.3333, 0.4002], ["N", 0.8333, 0.6667, 0.4002], ["N", 0.8333, 0.1667, 0.4002], ["Ga", 0.0, 0.5, 0.3603], ["Ga", 0.1667, 0.8333, 0.3603], ["Ga", 0.0, 0.0, 0.3603], ["Ga", 0.1667, 0.3333, 0.3603], ["Ga", 0.3333, 0.6667, 0.3603], ["Ga", 0.3333, 0.1667, 0.3603], ["Ga", 0.5, 0.5, 0.3603], ["Ga", 0.6667, 0.8333, 0.3603], ["Ga", 0.5, 0.0, 0.3603], ["Ga", 0.6667, 0.3333, 0.3603], ["Ga", 0.8333, 0.6667, 0.3603], ["Ga", 0.8333, 0.1667, 0.3603], ["N", 0.1667, 0.6667, 0.3472], ["N", 0.3333, 1.0, 0.3472], ["N", 0.1667, 0.1667, 0.3472], ["N", 0.3333, 0.5, 0.3472], ["N", 0.5, 0.8333, 0.3472], ["N", 0.5, 0.3333, 0.3472], ["N", 0.6667, 0.6667, 0.3472], ["N", 0.8333, 1.0, 0.3472], ["N", 0.6667, 0.1667, 0.3472], ["N", 0.8333, 0.5, 0.3472], ["N", 0.0, 0.8333, 0.3472], ["N", 1.0, 0.3333, 0.3472], ["H", 0.3333, 1.0, 0.3264], ["H", 0.1667, 0.1667, 0.3264], ["H", 0.3333, 0.5, 0.3264], ["H", 0.5, 0.8333, 0.3264], ["H", 0.6667, 0.6667, 0.3264], ["H", 0.6667, 0.1667, 0.3264], ["H", 0.8333, 0.5, 0.3264], ["H", 0.0, 0.8333, 0.3264], ["H", 1.0, 0.3333, 0.3264], ["Ga", 0.9973, 0.495, 0.9992], ["Ga", 0.1735, 0.8381, 0.9989], ["Ga", 0.9974, 0.0086, 0.9981], ["Ga", 0.1737, 0.3433, 0.9977], ["Ga", 0.335, 0.6673, 0.0018], ["Ga", 0.3407, 0.1731, 0.9987], ["Ga", 0.5062, 0.5061, 0.0001], ["Ga", 0.6645, 0.8322, 0.0009], ["Ga", 0.4954, 0.9983, 0.9988], ["Ga", 0.6618, 0.3315, 0.0004], ["Ga", 0.834, 0.6688, 0.0063], ["Ga", 0.8365, 0.1703, 0.004], ["N", 0.1623, 0.6643, 0.0124], ["N", 0.3338, 0.0047, 0.0136], ["N", 0.1693, 0.1718, 0.0105], ["N", 0.3379, 0.5014, 0.0137], ["N", 0.4998, 0.8349, 0.0137], ["N", 0.5016, 0.3395, 0.0141], ["N", 0.6705, 0.6703, 0.0154], ["N", 0.831, 0.9998, 0.0139], ["N", 0.665, 0.1645, 0.0131], ["N", 0.8327, 0.5, 0.0129], ["N", 0.0031, 0.84, 0.0106], ["N", 0.0064, 0.3366, 0.014], ["Ga", 0.1659, 0.6661, 0.0524], ["Ga", 0.3341, 0.0014, 0.0526], ["Ga", 0.168, 0.1685, 0.0514], ["Ga", 0.3337, 0.4994, 0.0529], ["Ga", 0.5001, 0.834, 0.053], ["Ga", 0.4997, 0.3341, 0.053], ["Ga", 0.6653, 0.6665, 0.0543], ["Ga", 0.833, 0.9992, 0.0532], ["Ga", 0.6652, 0.1654, 0.0529], ["Ga", 0.8331, 0.4982, 0.0533], ["Ga", 0.0027, 0.8365, 0.0526], ["Ga", 0.0025, 0.3347, 0.0533], ["N", 0.0, 0.5, 0.066], ["N", 0.1667, 0.8333, 0.066], ["N", 0.0, 0.0, 0.066], ["N", 0.1667, 0.3333, 0.066], ["N", 0.3333, 0.6667, 0.066], ["N", 0.3333, 0.1667, 0.066], ["N", 0.5, 0.5, 0.066], ["N", 0.6667, 0.8333, 0.066], ["N", 0.5, 0.0, 0.066], ["N", 0.6667, 0.3333, 0.066], ["N", 0.8333, 0.6667, 0.066], ["N", 0.8333, 0.1667, 0.066], ["Ga", 0.0, 0.5, 0.1059], ["Ga", 0.1667, 0.8333, 0.1059], ["Ga", 0.0, 0.0, 0.1059], ["Ga", 0.1667, 0.3333, 0.1059], ["Ga", 0.3333, 0.6667, 0.1059], ["Ga", 0.3333, 0.1667, 0.1059], ["Ga", 0.5, 0.5, 0.1059], ["Ga", 0.6667, 0.8333, 0.1059], ["Ga", 0.5, 0.0, 0.1059], ["Ga", 0.6667, 0.3333, 0.1059], ["Ga", 0.8333, 0.6667, 0.1059], ["Ga", 0.8333, 0.1667, 0.1059], ["N", 0.1667, 0.6667, 0.119], ["N", 0.3333, 1.0, 0.119], ["N", 0.1667, 0.1667, 0.119], ["N", 0.3333, 0.5, 0.119], ["N", 0.5, 0.8333, 0.119], ["N", 0.5, 0.3333, 0.119], ["N", 0.6667, 0.6667, 0.119], ["N", 0.8333, 1.0, 0.119], ["N", 0.6667, 0.1667, 0.119], ["N", 0.8333, 0.5, 0.119], ["N", 0.0, 0.8333, 0.119], ["N", 1.0, 0.3333, 0.119], ["Ga", 0.1667, 0.6667, 0.1589], ["Ga", 0.3333, 1.0, 0.1589], ["Ga", 0.1667, 0.1667, 0.1589], ["Ga", 0.3333, 0.5, 0.1589], ["Ga", 0.5, 0.8333, 0.1589], ["Ga", 0.5, 0.3333, 0.1589], ["Ga", 0.6667, 0.6667, 0.1589], ["Ga", 0.8333, 1.0, 0.1589], ["Ga", 0.6667, 0.1667, 0.1589], ["Ga", 0.8333, 0.5, 0.1589], ["Ga", 0.0, 0.8333, 0.1589], ["Ga", 1.0, 0.3333, 0.1589], ["N", 0.0, 0.5, 0.1719], ["N", 0.1667, 0.8333, 0.1719], ["N", 0.0, 0.0, 0.1719], ["N", 0.1667, 0.3333, 0.1719], ["N", 0.3333, 0.6667, 0.1719], ["N", 0.3333, 0.1667, 0.1719], ["N", 0.5, 0.5, 0.1719], ["N", 0.6667, 0.8333, 0.1719], ["N", 0.5, 0.0, 0.1719], ["N", 0.6667, 0.3333, 0.1719], ["N", 0.8333, 0.6667, 0.1719], ["N", 0.8333, 0.1667, 0.1719], ["Ga", 0.0, 0.5, 0.2118], ["Ga", 0.1667, 0.8333, 0.2118], ["Ga", 0.0, 0.0, 0.2118], ["Ga", 0.1667, 0.3333, 0.2118], ["Ga", 0.3333, 0.6667, 0.2118], ["Ga", 0.3333, 0.1667, 0.2118], ["Ga", 0.5, 0.5, 0.2118], ["Ga", 0.6667, 0.8333, 0.2118], ["Ga", 0.5, 0.0, 0.2118], ["Ga", 0.6667, 0.3333, 0.2118], ["Ga", 0.8333, 0.6667, 0.2118], ["Ga", 0.8333, 0.1667, 0.2118], ["N", 0.1667, 0.6667, 0.2249], ["N", 0.3333, 1.0, 0.2249], ["N", 0.1667, 0.1667, 0.2249], ["N", 0.3333, 0.5, 0.2249], ["N", 0.5, 0.8333, 0.2249], ["N", 0.5, 0.3333, 0.2249], ["N", 0.6667, 0.6667, 0.2249], ["N", 0.8333, 1.0, 0.2249], ["N", 0.6667, 0.1667, 0.2249], ["N", 0.8333, 0.5, 0.2249], ["N", 0.0, 0.8333, 0.2249], ["N", 1.0, 0.3333, 0.2249], ["H", 0.3333, 1.0, 0.2457], ["H", 0.1667, 0.1667, 0.2457], ["H", 0.3333, 0.5, 0.2457], ["H", 0.5, 0.8333, 0.2457], ["H", 0.6667, 0.6667, 0.2457], ["H", 0.6667, 0.1667, 0.2457], ["H", 0.8333, 0.5, 0.2457], ["H", 0.0, 0.8333, 0.2457], ["H", 1.0, 0.3333, 0.2457], ["O", 0.4111, 0.2884, 0.7292], ["Ge", 0.6187, 0.7333, 0.8953], ["O", 0.0415, 0.0768, 0.7312], ["O", 0.1828, 0.9787, 0.7325], ["O", 0.3674, 0.7882, 0.7946], ["Ge", 0.1267, 0.3612, 0.8199], ["Ge", 0.5205, 0.6965, 0.6961], ["O", 0.2907, 0.7965, 0.6497], ["Ge", 0.849, 0.7428, 0.6883], ["O", 0.4807, 0.2989, 0.6459], ["O", 0.2029, 0.8379, 0.9627], ["Ge", 0.8032, 0.0396, 0.8688], ["Ge", 0.637, 0.3643, 0.6628], ["B", 0.7041, 0.9284, 0.6336], ["O", 0.8217, 0.6584, 0.6088], ["O", 0.9418, 0.4402, 0.9636], ["O", 0.2852, 0.8727, 0.7585], ["B", 0.6876, 0.9702, 0.7111], ["B", 0.5229, 0.3196, 0.9015], ["B", 0.7089, 0.503, 0.7145], ["O", 0.3733, 0.044, 0.8696], ["Ge", 0.1831, 0.0777, 0.6284], ["B", 0.176, 0.3047, 0.6342], ["O", 0.1847, 0.2047, 0.6497], ["O", 0.5513, 0.5475, 0.9643], ["O", 0.262, 0.7526, 0.8484], ["O", 0.8768, 0.1961, 0.9658], ["O", 0.3921, 0.648, 0.6705], ["O", 0.6812, 0.7228, 0.6842], ["O", 0.0637, 0.5206, 0.6661], ["O", 0.9762, 0.1584, 0.8764], ["Ge", 0.5209, 0.2211, 0.7339], ["O", 0.3447, 0.1882, 0.6078], ["O", 0.2969, 0.9915, 0.8107], ["O", 0.6276, 0.4485, 0.8943], ["O", 0.7778, 0.0329, 0.8337], ["O", 0.6124, 0.4343, 0.6924], ["O", 0.1913, 0.3961, 0.9604], ["O", 0.2109, 0.628, 0.762], ["B", 0.8372, 0.6412, 0.6349], ["B", 0.6092, 0.503, 0.8703], ["Ge", 0.4447, 0.8233, 0.6266], ["B", 0.3217, 0.1278, 0.8777], ["O", 0.8431, 0.6019, 0.7057], ["O", 0.1716, 0.3439, 0.7871], ["O", 0.6741, 0.2318, 0.6699], ["O", 0.6908, 0.3359, 0.607], ["B", 0.2203, 0.6136, 0.8499], ["O", 0.8397, 0.1864, 0.6084], ["O", 0.1793, 0.5352, 0.8269], ["B", 0.2882, 0.7628, 0.7715], ["B", 0.4957, 0.091, 0.855], ["O", 0.4825, 0.77, 0.9006], ["O", 0.7573, 0.8731, 0.8791], ["B", 0.6216, 0.6769, 0.9524], ["O", 0.2197, 0.6898, 0.707], ["O", 0.6858, 0.8627, 0.6095], ["O", 0.4919, 0.4434, 0.6088], ["O", 0.3834, 0.1994, 0.9627], ["B", 0.3694, 0.7302, 0.9163], ["O", 0.9307, 0.2807, 0.6518], ["O", 0.8394, 0.0695, 0.9258], ["O", 0.947, 0.4856, 0.6092], ["B", 0.6315, 0.146, 0.6921], ["O", 0.3365, 0.6472, 0.9649], ["O", 0.2171, 0.5576, 0.8755], ["B", 0.8479, 0.1952, 0.7666], ["B", 0.8006, 0.1586, 0.9136], ["O", 0.457, 0.954, 0.9629], ["O", 0.9569, 0.4506, 0.7302], ["O", 0.9659, 0.0362, 0.9623], ["O", 0.5146, 0.2868, 0.8128], ["B", 0.3284, 0.8702, 0.9516], ["O", 0.6256, 0.4583, 0.8454], ["O", 0.3679, 0.6673, 0.6092], ["B", 0.8145, 0.4302, 0.6172], ["O", 0.1778, 0.413, 0.6481], ["O", 0.7294, 0.1173, 0.8894], ["O", 0.7962, 0.9617, 0.7228], ["O", 0.5109, 0.9964, 0.8395], ["O", 0.167, 0.804, 0.6101], ["O", 0.053, 0.7372, 0.7421], ["O", 0.213, 0.3018, 0.8414], ["B", 0.2333, 0.4875, 0.8964], ["O", 0.2216, 0.9669, 0.6475], ["O", 0.2816, 0.5692, 0.9213], ["Ge", 0.3926, 0.1496, 0.7929], ["B", 0.512, 0.2484, 0.9511], ["Ge", 0.1518, 0.2243, 0.8733], ["B", 0.5791, 0.324, 0.8374], ["B", 0.846, 0.1393, 0.8156], ["O", 0.2706, 0.1988, 0.7841], ["O", 0.8247, 0.0368, 0.6445], ["O", 0.6357, 0.2964, 0.9645], ["O", 0.9459, 0.2709, 0.8239], ["O", 0.1601, 0.2918, 0.6072], ["O", 0.3229, 0.8105, 0.9259], ["O", 0.4021, 0.4439, 0.7709], ["Ge", 0.355, 0.8774, 0.8228], ["B", 0.8675, 0.1679, 0.6341], ["O", 0.8123, 0.1095, 0.7887], ["O", 0.7152, 0.0964, 0.7009], ["O", 0.4702, 0.9709, 0.6091], ["O", 0.5198, 0.2446, 0.923], ["O", 0.4201, 0.5598, 0.7189], ["Ge", 0.4733, 0.4644, 0.7385], ["B", 0.2656, 0.5273, 0.9513], ["O", 0.8078, 0.2944, 0.7649], ["O", 0.2155, 0.3589, 0.8981], ["O", 0.8929, 0.7402, 0.6541], ["O", 0.4961, 0.1457, 0.7659], ["B", 0.0692, 0.979, 0.7206], ["B", 0.1742, 0.8638, 0.7441], ["B", 0.9175, 0.0725, 0.7326], ["O", 0.5134, 0.1177, 0.7069], ["O", 0.6556, 0.6782, 0.9251], ["B", 0.8301, 0.3731, 0.7421], ["O", 0.839, 0.286, 0.925], ["O", 0.1822, 0.0838, 0.8767], ["O", 0.5928, 0.2307, 0.8539], ["B", 0.4477, 0.3191, 0.6201], ["O", 0.6547, 0.5508, 0.7358], ["O", 0.9941, 0.8936, 0.6998], ["B", 0.8965, 0.0923, 0.951], ["B", 0.0522, 0.4015, 0.6542], ["Ge", 0.1029, 0.6136, 0.7342], ["O", 0.9157, 0.1813, 0.7451], ["Ge", 0.2354, 0.6491, 0.6735], ["B", 0.2186, 0.8574, 0.6344], ["O", 0.667, 0.8027, 0.9648], ["B", 0.8852, 0.3166, 0.9513], ["O", 0.4057, 0.2648, 0.8844], ["O", 0.5849, 0.8862, 0.6496], ["O", 0.7111, 0.367, 0.7303], ["B", 0.2842, 0.328, 0.7804], ["O", 0.5701, 0.6025, 0.8707], ["O", 0.7924, 0.4924, 0.6433], ["O", 0.0426, 0.9863, 0.6077], ["O", 0.5568, 0.8561, 0.7104]]}, "structure_after_r2scan": {"lattice_angstrom": [[9.567, 5.524, 0.0], [-9.567, 5.524, 0.0], [0.0, 0.0, 49.041]], "sites_fractional": [["Ga", 0.9923, 0.4964, 0.5734], ["Ga", 0.1628, 0.8291, 0.5726], ["Ga", 0.004, 0.9996, 0.5716], ["Ga", 0.1649, 0.3318, 0.5705], ["Ga", 0.3334, 0.6634, 0.5717], ["Ga", 0.3329, 0.1677, 0.5692], ["Ga", 0.4974, 0.4941, 0.572], ["Ga", 0.6678, 0.8349, 0.5725], ["Ga", 0.495, 0.9941, 0.5724], ["Ga", 0.6669, 0.3291, 0.5703], ["Ga", 0.8302, 0.6648, 0.5714], ["Ga", 0.8331, 0.1639, 0.5728], ["N", 0.1631, 0.6616, 0.5601], ["N", 0.3291, 0.9972, 0.5593], ["N", 0.1667, 0.166, 0.5574], ["N", 0.3334, 0.4977, 0.5588], ["N", 0.5, 0.8314, 0.5587], ["N", 0.5016, 0.3304, 0.5578], ["N", 0.6626, 0.665, 0.5598], ["N", 0.8365, 0.9995, 0.5594], ["N", 0.6639, 0.1597, 0.5594], ["N", 0.8307, 0.4993, 0.558], ["N", 0.998, 0.8293, 0.5588], ["N", 0.9978, 0.3335, 0.5594], ["Ga", 0.1657, 0.6655, 0.5199], ["Ga", 0.3327, 0.9991, 0.5193], ["Ga", 0.1662, 0.1664, 0.5184], ["Ga", 0.3336, 0.5, 0.5192], ["Ga", 0.5003, 0.8332, 0.5193], ["Ga", 0.5006, 0.3334, 0.5185], ["Ga", 0.666, 0.6667, 0.5197], ["Ga", 0.8339, 0.0002, 0.5196], ["Ga", 0.6662, 0.1652, 0.5195], ["Ga", 0.8336, 0.5004, 0.5189], ["Ga", 1.0, 0.8328, 0.5193], ["Ga", 0.9995, 0.3338, 0.5195], ["N", 0.0, 0.5, 0.5061], ["N", 0.1667, 0.8333, 0.5061], ["N", 0.0, 0.0, 0.5061], ["N", 0.1667, 0.3333, 0.5061], ["N", 0.3333, 0.6667, 0.5061], ["N", 0.3333, 0.1667, 0.5061], ["N", 0.5, 0.5, 0.5061], ["N", 0.6667, 0.8333, 0.5061], ["N", 0.5, 0.0, 0.5061], ["N", 0.6667, 0.3333, 0.5061], ["N", 0.8333, 0.6667, 0.5061], ["N", 0.8333, 0.1667, 0.5061], ["Ga", 0.0, 0.5, 0.4662], ["Ga", 0.1667, 0.8333, 0.4662], ["Ga", 0.0, 0.0, 0.4662], ["Ga", 0.1667, 0.3333, 0.4662], ["Ga", 0.3333, 0.6667, 0.4662], ["Ga", 0.3333, 0.1667, 0.4662], ["Ga", 0.5, 0.5, 0.4662], ["Ga", 0.6667, 0.8333, 0.4662], ["Ga", 0.5, 0.0, 0.4662], ["Ga", 0.6667, 0.3333, 0.4662], ["Ga", 0.8333, 0.6667, 0.4662], ["Ga", 0.8333, 0.1667, 0.4662], ["N", 0.1667, 0.6667, 0.4532], ["N", 0.3333, 1.0, 0.4532], ["N", 0.1667, 0.1667, 0.4532], ["N", 0.3333, 0.5, 0.4532], ["N", 0.5, 0.8333, 0.4532], ["N", 0.5, 0.3333, 0.4532], ["N", 0.6667, 0.6667, 0.4532], ["N", 0.8333, 1.0, 0.4532], ["N", 0.6667, 0.1667, 0.4532], ["N", 0.8333, 0.5, 0.4532], ["N", 0.0, 0.8333, 0.4532], ["N", 1.0, 0.3333, 0.4532], ["Ga", 0.1667, 0.6667, 0.4132], ["Ga", 0.3333, 1.0, 0.4132], ["Ga", 0.1667, 0.1667, 0.4132], ["Ga", 0.3333, 0.5, 0.4132], ["Ga", 0.5, 0.8333, 0.4132], ["Ga", 0.5, 0.3333, 0.4132], ["Ga", 0.6667, 0.6667, 0.4132], ["Ga", 0.8333, 1.0, 0.4132], ["Ga", 0.6667, 0.1667, 0.4132], ["Ga", 0.8333, 0.5, 0.4132], ["Ga", 0.0, 0.8333, 0.4132], ["Ga", 1.0, 0.3333, 0.4132], ["N", 0.0, 0.5, 0.4002], ["N", 0.1667, 0.8333, 0.4002], ["N", 0.0, 0.0, 0.4002], ["N", 0.1667, 0.3333, 0.4002], ["N", 0.3333, 0.6667, 0.4002], ["N", 0.3333, 0.1667, 0.4002], ["N", 0.5, 0.5, 0.4002], ["N", 0.6667, 0.8333, 0.4002], ["N", 0.5, 0.0, 0.4002], ["N", 0.6667, 0.3333, 0.4002], ["N", 0.8333, 0.6667, 0.4002], ["N", 0.8333, 0.1667, 0.4002], ["Ga", 0.0, 0.5, 0.3603], ["Ga", 0.1667, 0.8333, 0.3603], ["Ga", 0.0, 0.0, 0.3603], ["Ga", 0.1667, 0.3333, 0.3603], ["Ga", 0.3333, 0.6667, 0.3603], ["Ga", 0.3333, 0.1667, 0.3603], ["Ga", 0.5, 0.5, 0.3603], ["Ga", 0.6667, 0.8333, 0.3603], ["Ga", 0.5, 0.0, 0.3603], ["Ga", 0.6667, 0.3333, 0.3603], ["Ga", 0.8333, 0.6667, 0.3603], ["Ga", 0.8333, 0.1667, 0.3603], ["N", 0.1667, 0.6667, 0.3472], ["N", 0.3333, 1.0, 0.3472], ["N", 0.1667, 0.1667, 0.3472], ["N", 0.3333, 0.5, 0.3472], ["N", 0.5, 0.8333, 0.3472], ["N", 0.5, 0.3333, 0.3472], ["N", 0.6667, 0.6667, 0.3472], ["N", 0.8333, 1.0, 0.3472], ["N", 0.6667, 0.1667, 0.3472], ["N", 0.8333, 0.5, 0.3472], ["N", 0.0, 0.8333, 0.3472], ["N", 1.0, 0.3333, 0.3472], ["H", 0.3333, 1.0, 0.3264], ["H", 0.1667, 0.1667, 0.3264], ["H", 0.3333, 0.5, 0.3264], ["H", 0.5, 0.8333, 0.3264], ["H", 0.6667, 0.6667, 0.3264], ["H", 0.6667, 0.1667, 0.3264], ["H", 0.8333, 0.5, 0.3264], ["H", 0.0, 0.8333, 0.3264], ["H", 1.0, 0.3333, 0.3264], ["Ga", 0.9975, 0.496, 0.9993], ["Ga", 0.1743, 0.8386, 0.9986], ["Ga", 0.9982, 0.0092, 0.9981], ["Ga", 0.1737, 0.3445, 0.9977], ["Ga", 0.3352, 0.6678, 0.0018], ["Ga", 0.3411, 0.1736, 0.9987], ["Ga", 0.5058, 0.506, 0.0006], ["Ga", 0.6645, 0.8321, 0.0008], ["Ga", 0.4959, 0.9987, 0.9989], ["Ga", 0.6618, 0.3322, 0.0001], ["Ga", 0.8347, 0.6696, 0.0063], ["Ga", 0.8371, 0.171, 0.004], ["N", 0.1629, 0.6652, 0.0124], ["N", 0.3344, 0.0053, 0.0135], ["N", 0.1699, 0.173, 0.0104], ["N", 0.3377, 0.5019, 0.0138], ["N", 0.5003, 0.8353, 0.0137], ["N", 0.502, 0.3396, 0.0141], ["N", 0.671, 0.6709, 0.0153], ["N", 0.8312, 0.0002, 0.0137], ["N", 0.6657, 0.1656, 0.0129], ["N", 0.8327, 0.5003, 0.0128], ["N", 0.0042, 0.8409, 0.0106], ["N", 0.0068, 0.3375, 0.0141], ["Ga", 0.1659, 0.6663, 0.0524], ["Ga", 0.3341, 0.0014, 0.0526], ["Ga", 0.1682, 0.1688, 0.0514], ["Ga", 0.3335, 0.4994, 0.053], ["Ga", 0.5001, 0.8342, 0.053], ["Ga", 0.4997, 0.334, 0.053], ["Ga", 0.6654, 0.6667, 0.0543], ["Ga", 0.8329, 0.9992, 0.0532], ["Ga", 0.6651, 0.1655, 0.0528], ["Ga", 0.833, 0.4982, 0.0533], ["Ga", 0.003, 0.8367, 0.0526], ["Ga", 0.0027, 0.3348, 0.0533], ["N", 0.0, 0.5, 0.066], ["N", 0.1667, 0.8333, 0.066], ["N", 0.0, 0.0, 0.066], ["N", 0.1667, 0.3333, 0.066], ["N", 0.3333, 0.6667, 0.066], ["N", 0.3333, 0.1667, 0.066], ["N", 0.5, 0.5, 0.066], ["N", 0.6667, 0.8333, 0.066], ["N", 0.5, 0.0, 0.066], ["N", 0.6667, 0.3333, 0.066], ["N", 0.8333, 0.6667, 0.066], ["N", 0.8333, 0.1667, 0.066], ["Ga", 0.0, 0.5, 0.1059], ["Ga", 0.1667, 0.8333, 0.1059], ["Ga", 0.0, 0.0, 0.1059], ["Ga", 0.1667, 0.3333, 0.1059], ["Ga", 0.3333, 0.6667, 0.1059], ["Ga", 0.3333, 0.1667, 0.1059], ["Ga", 0.5, 0.5, 0.1059], ["Ga", 0.6667, 0.8333, 0.1059], ["Ga", 0.5, 0.0, 0.1059], ["Ga", 0.6667, 0.3333, 0.1059], ["Ga", 0.8333, 0.6667, 0.1059], ["Ga", 0.8333, 0.1667, 0.1059], ["N", 0.1667, 0.6667, 0.119], ["N", 0.3333, 1.0, 0.119], ["N", 0.1667, 0.1667, 0.119], ["N", 0.3333, 0.5, 0.119], ["N", 0.5, 0.8333, 0.119], ["N", 0.5, 0.3333, 0.119], ["N", 0.6667, 0.6667, 0.119], ["N", 0.8333, 1.0, 0.119], ["N", 0.6667, 0.1667, 0.119], ["N", 0.8333, 0.5, 0.119], ["N", 0.0, 0.8333, 0.119], ["N", 1.0, 0.3333, 0.119], ["Ga", 0.1667, 0.6667, 0.1589], ["Ga", 0.3333, 1.0, 0.1589], ["Ga", 0.1667, 0.1667, 0.1589], ["Ga", 0.3333, 0.5, 0.1589], ["Ga", 0.5, 0.8333, 0.1589], ["Ga", 0.5, 0.3333, 0.1589], ["Ga", 0.6667, 0.6667, 0.1589], ["Ga", 0.8333, 1.0, 0.1589], ["Ga", 0.6667, 0.1667, 0.1589], ["Ga", 0.8333, 0.5, 0.1589], ["Ga", 0.0, 0.8333, 0.1589], ["Ga", 1.0, 0.3333, 0.1589], ["N", 0.0, 0.5, 0.1719], ["N", 0.1667, 0.8333, 0.1719], ["N", 0.0, 0.0, 0.1719], ["N", 0.1667, 0.3333, 0.1719], ["N", 0.3333, 0.6667, 0.1719], ["N", 0.3333, 0.1667, 0.1719], ["N", 0.5, 0.5, 0.1719], ["N", 0.6667, 0.8333, 0.1719], ["N", 0.5, 0.0, 0.1719], ["N", 0.6667, 0.3333, 0.1719], ["N", 0.8333, 0.6667, 0.1719], ["N", 0.8333, 0.1667, 0.1719], ["Ga", 0.0, 0.5, 0.2118], ["Ga", 0.1667, 0.8333, 0.2118], ["Ga", 0.0, 0.0, 0.2118], ["Ga", 0.1667, 0.3333, 0.2118], ["Ga", 0.3333, 0.6667, 0.2118], ["Ga", 0.3333, 0.1667, 0.2118], ["Ga", 0.5, 0.5, 0.2118], ["Ga", 0.6667, 0.8333, 0.2118], ["Ga", 0.5, 0.0, 0.2118], ["Ga", 0.6667, 0.3333, 0.2118], ["Ga", 0.8333, 0.6667, 0.2118], ["Ga", 0.8333, 0.1667, 0.2118], ["N", 0.1667, 0.6667, 0.2249], ["N", 0.3333, 1.0, 0.2249], ["N", 0.1667, 0.1667, 0.2249], ["N", 0.3333, 0.5, 0.2249], ["N", 0.5, 0.8333, 0.2249], ["N", 0.5, 0.3333, 0.2249], ["N", 0.6667, 0.6667, 0.2249], ["N", 0.8333, 1.0, 0.2249], ["N", 0.6667, 0.1667, 0.2249], ["N", 0.8333, 0.5, 0.2249], ["N", 0.0, 0.8333, 0.2249], ["N", 1.0, 0.3333, 0.2249], ["H", 0.3333, 1.0, 0.2457], ["H", 0.1667, 0.1667, 0.2457], ["H", 0.3333, 0.5, 0.2457], ["H", 0.5, 0.8333, 0.2457], ["H", 0.6667, 0.6667, 0.2457], ["H", 0.6667, 0.1667, 0.2457], ["H", 0.8333, 0.5, 0.2457], ["H", 0.0, 0.8333, 0.2457], ["H", 1.0, 0.3333, 0.2457], ["O", 0.4066, 0.286, 0.7323], ["Ge", 0.6178, 0.7312, 0.8951], ["O", 0.9952, 0.0646, 0.7358], ["O", 0.1483, 0.9802, 0.7349], ["O", 0.357, 0.7982, 0.7944], ["Ge", 0.1193, 0.3666, 0.8215], ["Ge", 0.4917, 0.6865, 0.6969], ["O", 0.2708, 0.7902, 0.6496], ["Ge", 0.8308, 0.7621, 0.6873], ["O", 0.471, 0.3126, 0.6471], ["O", 0.2045, 0.8382, 0.9623], ["Ge", 0.8104, 0.0388, 0.8703], ["Ge", 0.627, 0.3726, 0.6638], ["B", 0.6843, 0.9164, 0.6339], ["O", 0.8184, 0.6609, 0.6086], ["O", 0.9444, 0.4421, 0.9636], ["O", 0.2602, 0.8826, 0.7607], ["B", 0.6503, 0.9569, 0.7101], ["B", 0.535, 0.3328, 0.9006], ["B", 0.6931, 0.532, 0.7131], ["O", 0.3916, 0.0561, 0.8691], ["Ge", 0.1798, 0.0857, 0.6284], ["B", 0.168, 0.31, 0.6331], ["O", 0.1734, 0.21, 0.6494], ["O", 0.5451, 0.5451, 0.9646], ["O", 0.2658, 0.7578, 0.8498], ["O", 0.8803, 0.1981, 0.9659], ["O", 0.3582, 0.6315, 0.6725], ["O", 0.6542, 0.7187, 0.6843], ["O", 0.0406, 0.5089, 0.6682], ["O", 0.9839, 0.153, 0.8778], ["Ge", 0.5181, 0.2192, 0.7372], ["O", 0.3452, 0.1916, 0.6086], ["O", 0.2859, 0.9937, 0.8139], ["O", 0.6445, 0.4588, 0.8936], ["O", 0.7813, 0.0298, 0.8354], ["O", 0.6019, 0.4393, 0.694], ["O", 0.1908, 0.3985, 0.9602], ["O", 0.2051, 0.6427, 0.761], ["B", 0.8243, 0.6466, 0.6348], ["B", 0.6256, 0.5123, 0.8694], ["Ge", 0.4243, 0.8141, 0.6266], ["B", 0.3398, 0.1411, 0.8763], ["O", 0.8275, 0.624, 0.7054], ["O", 0.1595, 0.3436, 0.7885], ["O", 0.6542, 0.2349, 0.6708], ["O", 0.685, 0.3377, 0.6079], ["B", 0.2175, 0.6172, 0.8506], ["O", 0.8473, 0.1864, 0.6092], ["O", 0.1702, 0.5412, 0.8273], ["B", 0.2741, 0.7746, 0.772], ["B", 0.5107, 0.0999, 0.8535], ["O", 0.4786, 0.7649, 0.8988], ["O", 0.7628, 0.8727, 0.881], ["B", 0.6156, 0.6737, 0.9526], ["O", 0.188, 0.7015, 0.7064], ["O", 0.6727, 0.857, 0.6094], ["O", 0.4914, 0.4484, 0.6082], ["O", 0.3836, 0.1995, 0.9626], ["B", 0.3707, 0.7316, 0.9159], ["O", 0.9118, 0.2683, 0.6543], ["O", 0.8389, 0.0698, 0.926], ["O", 0.9399, 0.4872, 0.6102], ["B", 0.6085, 0.1436, 0.6923], ["O", 0.3367, 0.65, 0.9649], ["O", 0.2134, 0.5546, 0.8754], ["B", 0.8374, 0.2006, 0.7698], ["B", 0.8032, 0.161, 0.9137], ["O", 0.4591, 0.9578, 0.9628], ["O", 0.9436, 0.4567, 0.7321], ["O", 0.9653, 0.0347, 0.9622], ["O", 0.4976, 0.2907, 0.8155], ["B", 0.3311, 0.8728, 0.9514], ["O", 0.6459, 0.4687, 0.8446], ["O", 0.3497, 0.66, 0.609], ["B", 0.8077, 0.4344, 0.618], ["O", 0.1542, 0.4132, 0.6453], ["O", 0.7356, 0.1209, 0.8892], ["O", 0.7578, 0.9467, 0.722], ["O", 0.5163, 0.002, 0.8371], ["O", 0.1578, 0.8092, 0.6098], ["O", 0.0282, 0.7387, 0.7447], ["O", 0.2132, 0.3121, 0.8419], ["B", 0.2352, 0.4901, 0.8966], ["O", 0.2125, 0.9704, 0.6475], ["O", 0.2811, 0.5722, 0.9213], ["Ge", 0.3811, 0.1501, 0.7955], ["B", 0.5125, 0.2538, 0.9509], ["Ge", 0.1599, 0.2296, 0.8735], ["B", 0.5862, 0.3313, 0.8372], ["B", 0.8465, 0.1404, 0.8182], ["O", 0.2586, 0.1979, 0.786], ["O", 0.8009, 0.0256, 0.6456], ["O", 0.6369, 0.3016, 0.9641], ["O", 0.9407, 0.2719, 0.8275], ["O", 0.1748, 0.3013, 0.6062], ["O", 0.3295, 0.816, 0.9255], ["O", 0.3913, 0.4439, 0.7731], ["Ge", 0.3507, 0.8825, 0.824], ["B", 0.8541, 0.1591, 0.6355], ["O", 0.8185, 0.1142, 0.7911], ["O", 0.6822, 0.0783, 0.6976], ["O", 0.4603, 0.9651, 0.6093], ["O", 0.518, 0.2553, 0.9226], ["O", 0.4028, 0.548, 0.7199], ["Ge", 0.4601, 0.4595, 0.7407], ["B", 0.2656, 0.53, 0.9514], ["O", 0.8277, 0.3189, 0.7717], ["O", 0.2232, 0.3638, 0.8984], ["O", 0.8712, 0.7497, 0.6535], ["O", 0.4861, 0.142, 0.7693], ["B", 0.0357, 0.9808, 0.7231], ["B", 0.1458, 0.8683, 0.7467], ["B", 0.87, 0.0585, 0.7339], ["O", 0.4963, 0.118, 0.7086], ["O", 0.644, 0.6702, 0.9252], ["B", 0.8239, 0.3741, 0.7466], ["O", 0.8437, 0.2891, 0.925], ["O", 0.2001, 0.0955, 0.8755], ["O", 0.6104, 0.2381, 0.8514], ["B", 0.4437, 0.3261, 0.6204], ["O", 0.6429, 0.5538, 0.7372], ["O", 0.9748, 0.912, 0.6992], ["B", 0.8974, 0.0929, 0.9512], ["B", 0.0308, 0.3929, 0.6551], ["Ge", 0.0846, 0.6219, 0.7353], ["O", 0.8551, 0.1644, 0.7443], ["Ge", 0.2089, 0.6466, 0.6745], ["B", 0.206, 0.8594, 0.6343], ["O", 0.6646, 0.801, 0.9646], ["B", 0.8888, 0.3186, 0.9514], ["O", 0.4251, 0.28, 0.8816], ["O", 0.5622, 0.8661, 0.6496], ["O", 0.7003, 0.3441, 0.7346], ["B", 0.2727, 0.3271, 0.7825], ["O", 0.5806, 0.6072, 0.8696], ["O", 0.7826, 0.4997, 0.644], ["O", 0.0384, 0.9953, 0.6079], ["O", 0.5185, 0.8438, 0.7105]]}, "definitions": "The barrier for holes is the channel's valence edge less the insulator's, and that for electrons is the insulator's conduction edge less the channel's. By our own rule, the glass's valence edge passes over one filled level for every 20 anions, which in oxides usually puts it 0.2 to 0.7 eV under the highest, and with nitrogen can put it further. Its conduction edge passes over up to as many empty levels that are spread over fewer than ten atoms.", "run_times": ["r²SCAN and HSE06 on the channel's crystal (4 atoms): 11 s on 16 vCPUs (Intel Xeon).", "melt, quench and vibrations of the glass with PET-MAD, 6 runs (122 atoms): 2,634 to 3,146 s each on 4 vCPUs (AMD EPYC).", "r²SCAN relaxation of the glass in the DFT code, 6 runs (122 atoms): 515 to 934 s each on 16 vCPUs (AMD EPYC, Intel Xeon).", "levels of the glass in the DFT code, once with HSE06 and twice with dielectric-dependent PBE0, 6 runs (122 atoms): 294 to 739 s each on 16 vCPUs (AMD EPYC, Intel Xeon).", "melt and quench of the insulator on the channel with PET-MAD, 10 runs (307 atoms): 1,270 to 3,228 s each on 16 vCPUs (AMD EPYC).", "r²SCAN relaxation of the stack in the DFT code, 10 runs (397 atoms): 506 to 1,417 s each on 16 vCPUs (Intel Xeon)."]}